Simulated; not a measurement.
{"formula": "NiIr2Pt", "space_group": "I-4m2", "property": "Bader charges", "method": {"name": "r²SCAN, with Bader's analysis of the density", "program": "our DFT code", "known_error": "In our tests on over 100 crystals, our DFT code's and VASP's mean charges of an element differed by 0.01 e in the median, and by about 0.3 e at most, in perchlorates, where our DFT code's match a calculation with all the electrons."}, "notes": ["A Bader charge is not an oxidation state: in a salt it's usually smaller, and in an alloy it also counts how the atoms share the space.", "Our own script averages the atoms' charges, and gives any maximum of the density on a bond between two like atoms of a non-metal or metalloid to those atoms.", "Electrons between the atoms, as in an electride, count as an atom's unless the density has a maximum there.", "The values leave out spin–orbit coupling.", "The remaining notes are on the crystal's structure and ground state.", "r²SCAN can give a metal moments that are too large, or that the real one lacks, and can choose the wrong order."], "structure": {"cell": {"a": 3.798, "c": 7.566}, "sites": [["Ni", "2a", 0, 0, 0], ["Ir", "2b", 0, 0, 0.5], ["Ir", "2c", 0, 0.5, 0.25], ["Pt", "2d", 0, 0.5, 0.75]], "relaxed_in": "r²SCAN", "starting_structure": "a calculated one from the Alexandria database"}, "values": {"mean_charges_e": {"Ni": 0.4, "Ir": -0.05, "Pt": -0.29}, "mean_basin_volumes_Å3": {"Ni": 9.6, "Ir": 14.9, "Pt": 15.1}}, "ground_state": {"method": "r²SCAN", "program": "our DFT code", "energy_above_hull_meV_per_atom": 66, "magnetic_order": "ferromagnetic"}, "run_times": {"this_property": ["Our DFT code, r²SCAN single point with Bader charges (4 atoms, 4,800 k-points, spin-polarised): 4.7 min on 4 vCPUs (Intel Xeon)."]}}